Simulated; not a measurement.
{"formula": "K4AmP2S8", "space_group": "Ibam", "property": "electric field gradients and quadrupole couplings", "method": {"name": "r²SCAN+rVV10", "program": "dft", "known_error": "In our tests on 74 crystals, none a known magnet or with a U, 83 quadrupole couplings lay typically 10% from the measured ones, but small ones can be far off, and in four salts with nearly degenerate d orbitals Fe's Mössbauer splittings were mostly 1.6 to 3 times too large."}, "notes": ["The gradients are for atoms at rest. Vzz is the tensor's principal value of largest size. A coupling is the size of eQVzz/h, for the isotope's tabulated quadrupole moment Q (Stone, IAEA, INDC(NDS)-0833, 2021). A site's number counts its element's sites in the structure's order.", "Spin–orbit coupling is left out, which can move the gradients at and beside Am. In our tests it moved some heavy elements' by next to nothing, and Bi's in Bi₂Se₃ by over half.", "The gradients are those of the magnetic state, whose order, uneven filling of the orbitals or slight distortion can give a site a gradient or an asymmetry that the structure's symmetry forbids. Where it makes a site's atoms differ, the largest is given. An NQR line leaves out the hyperfine field of that order, which would split it.", "The remaining notes are on the crystal's structure and ground state.", "Nearly all the compounds of Am from which the hull is built are copies of like elements' compounds, so a missing competing phase is likelier than usual.", "A partly filled 5f shell has several states in r²SCAN, and a calculation can end in one that is up to 0.1 eV per atom above the lowest, with another gap and another ranking of the magnetic orders. In our tests against measurement, r²SCAN bound trivalent americium too weakly, by about 0.8 eV for each Am atom, and tetravalent by 0.4. So it can make americium divalent where it really isn't.", "The ground state's moments on americium are the spins alone, without the orbital moments that spin–orbit coupling brings. In trivalent americium, the usual kind, the orbital moment cancels the spin, so americium may really have no moment.", "r²SCAN puts the filled 5f levels of americium too high and the empty ones too low, so the real gap may be much wider than r²SCAN's.", "With spin–orbit coupling a gap in r²SCAN+rVV10 is usually too narrow, so it needn't be nearer the real one than the gap without.", "r²SCAN+rVV10 can choose the wrong magnetic order, or give one to a crystal that really has none."], "caution": "The crystal's structure or ground state is in some doubt; see the notes after the results.", "structure": {"cell": {"a": 8.698, "b": 17.976, "c": 9.669}, "sites": [["K", "8g", 0, 0.2416, 0.25], ["K", "8j", 0.1209, 0.4174, 0], ["Am", "4a", 0, 0, 0.25], ["P", "8j", 0.203, 0.1291, 0], ["S", "8j", 0.0285, 0.8958, 0], ["S", "8j", 0.2451, 0.2403, 0], ["S", "16k", 0.2046, 0.4198, 0.3284]], "relaxed_in": "r²SCAN+rVV10", "starting_structure": "a guess, made by putting other elements into another crystal's structure, with its cell estimated from like compounds, by learned potentials and a fit to DFT's volumes"}, "values": {"sites": {"K1": {"Vzz_1e21_V_per_m2": 1.96, "asymmetry": 0.49, "Vzz_axis": "along b", "isotope": "39K", "quadrupole_coupling_size_MHz": 2.86, "highest_NQR_line_MHz": 1.48}, "K2": {"Vzz_1e21_V_per_m2": 1.13, "asymmetry": 0.03, "Vzz_axis": "along b", "isotope": "39K", "quadrupole_coupling_size_MHz": 1.65, "highest_NQR_line_MHz": 0.825}, "Am": {"Vzz_1e21_V_per_m2": null}, "P": {"Vzz_1e21_V_per_m2": 1.3, "asymmetry": 0.4}, "S1": {"Vzz_1e21_V_per_m2": 17.2, "asymmetry": 0.14, "isotope": "33S", "quadrupole_coupling_size_MHz": 28.8, "highest_NQR_line_MHz": 14.5}, "S2": {"Vzz_1e21_V_per_m2": 18.5, "asymmetry": 0.07, "isotope": "33S", "quadrupole_coupling_size_MHz": 31.0, "highest_NQR_line_MHz": 15.5}, "S3": {"Vzz_1e21_V_per_m2": 17.6, "asymmetry": 0.06, "isotope": "33S", "quadrupole_coupling_size_MHz": 29.6, "highest_NQR_line_MHz": 14.8}}}, "ground_state": {"method": "r²SCAN+rVV10", "program": "dft", "energy_above_hull_meV_per_atom": 28, "magnetic_order": "antiferromagnetic", "kind_of_order_is_decided_in_this_method": false}, "notes_on_the_results": {"notes": ["In 10²¹ V/m², Vzz comes out as +9.81 (asymmetry 0.69) at Am. That isn't given as a value, since the f shell may be partly filled, and this calculation can't be relied on for which of its orbitals are filled.", "The remaining notes are on the crystal's structure and ground state.", "The magnetic order is undecided, since the lowest states are too close to rank with confidence.", "The gap depends on the order: in r²SCAN+rVV10 and on the same k-points, another state, with a net moment of 7.0 μB per formula unit, has a gap that is 0.13 eV narrower."]}, "run_times": {"this_property": ["r²SCAN+rVV10 single point with electric field gradients (30 atoms, 72 k-points, spin-polarised): 88 s on 16 vCPUs (Intel Xeon)."]}}